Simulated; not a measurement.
{"formula": "Rb3K(TeO3)2", "space_group": "P-3m1", "property": "refractive index and optical absorption", "method": {"name": "r²SCAN by independent particles, moved to HSE06's gap, without excitons, local fields, phonons or spin–orbit coupling", "program": "dft", "known_error": "In our tests on 54 crystals with direct gaps over 1.2 eV, it missed the refractive index measured below the gap by 3% on average, while Abbe numbers were about a quarter too high, and absorption near the edge was often only half the measured."}, "notes": ["If p, d or f levels of Te form a band edge, spin–orbit coupling mixes them, which can brighten a weak or forbidden transition, though not one that parity forbids, and can shrink the spread between polarisations.", "The remaining notes are on the crystal's structure and ground state.", "The gap in r²SCAN is typically 20 to 30% too narrow, by our tests."], "values": {"refractive_index_at_long_wavelengths": 1.7, "electronic_permittivity": 2.9, "refractive_index_at_589_nm": 1.74, "refractive_index_at_589_nm_by_polarisation": {"across c": 1.77, "along c": 1.67}, "birefringence_at_long_wavelengths": 0.083, "birefringence_at_589_nm": 0.095, "abbe_number": 29, "onset_of_direct_absorption_at_1_per_μm_eV": 4.89, "onset_above_band_gap_eV": 0.17, "onset_of_direct_absorption_at_10_per_μm_eV": 4.95, "direct_absorption_at_589_nm_per_μm": 0, "efficiency_of_an_ideal_solar_cell_0.5_μm_thick_by_direct_absorption_percent": 0.0}, "structure": {"cell": {"a": 6.446, "c": 7.472}, "sites": [["Rb", "1a", 0, 0, 0], ["Rb", "2d", "1/3", "2/3", 0.366], ["K", "1b", 0, 0, 0.5], ["Te", "2d", "1/3", "2/3", 0.8378], ["O", "6i", 0.1858, 0.8142, 0.7237]], "relaxed_in": "r²SCAN", "starting_structure": "a calculated one from the Alexandria database"}, "ground_state": {"method": "r²SCAN", "program": "dft", "energy_above_hull_meV_per_atom": 3, "magnetic_order": "none"}, "notes_on_the_results": {"notes": ["Every transition is moved up by 0.84 eV, which makes the least direct gap 4.89 eV, as in HSE06. The band gap in HSE06 is 4.72 eV, and without phonons nothing is absorbed between the two.", "The transition across r²SCAN's least direct gap, at K, is weak: its Kane energy 2|p|²/m is 0.82 eV, as a mean over polarisations (1.2 across c and 0.00 along c). That is summed over the 2 transitions within about 0.03 eV of the lowest. The first transition at that point whose mean Kane energy is 1 eV or more lies 1.18 eV higher. But absorption is strong just above that gap, so the transition across the least direct gap doesn't describe the edge.", "Some polarisation reaches 1 per μm at 4.89 eV, and at 5.00 eV all of them do, a spread of 0.11 eV. By axis, it is first reached at 4.89 eV across c and 5.00 eV along c.", "Up to 12 eV, the mean ε₂, smoothed by 0.1 eV, has 5 peaks, of which the lowest in energy and the most prominent are 2.7 at 5.3 eV, 2.5 at 7.5 eV, 3.9 at 8.5 eV and 2.7 at 10.7 eV.", "The onsets share the error of HSE06's gap. In our tests on crystals other than halides to which it gave 4 to 6 eV, HSE06 missed 14 measured band gaps by 0.4 eV on average, nearly always too narrow, and 28 edges of absorption by as much, either way."]}, "run_times": {"this_property": ["HSE06 single point with band energies (12 atoms, 18 k-points, bands at 3 k-points): 25 s on 16 vCPUs (Intel Xeon).", "r²SCAN single point with independent-particle optics (12 atoms, 100 k-points, 103 bands, k·p interpolation between the k-points): 45 s on 4 vCPUs (Intel Xeon).", "r²SCAN single point with independent-particle optics (12 atoms, 100 k-points, 1 k-point for the optics, 27 empty bands): 16 s on 4 vCPUs (Intel Xeon).", "Together these used 11 vCPU-minutes."]}}